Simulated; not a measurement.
{"formula": "MgZrRhIr", "space_group": "F-43m", "property": "Bader charges", "method": {"name": "r²SCAN, with Bader's analysis of the density", "program": "our DFT code", "known_error": "In our tests on over 100 crystals, our DFT code's and VASP's mean charges of an element differed by 0.01 e in the median, and by about 0.3 e at most, in perchlorates, where our DFT code's match a calculation with all the electrons."}, "notes": ["A Bader charge is not an oxidation state: in a salt it's usually smaller, and in an alloy it also counts how the atoms share the space.", "Our own script averages the atoms' charges, and gives any maximum of the density on a bond between two like atoms of a non-metal or metalloid to those atoms.", "Electrons between the atoms, as in an electride, count as an atom's unless the density has a maximum there.", "The values leave out spin–orbit coupling."], "values": {"mean_charges_e": {"Mg": 1.6, "Zr": 1.74, "Rh": -1.31, "Ir": -2.03}, "mean_basin_volumes_Å3": {"Mg": 5.1, "Zr": 12.3, "Rh": 21.6, "Ir": 25.8}}, "structure": {"cell": {"a": 6.377}, "sites": [["Mg", "4a", 0, 0, 0], ["Zr", "4b", 0.5, 0.5, 0.5], ["Rh", "4c", 0.25, 0.25, 0.25], ["Ir", "4d", 0.75, 0.75, 0.75]], "relaxed_in": "r²SCAN", "starting_structure": "a calculated one from the Open Quantum Materials Database"}, "ground_state": {"method": "r²SCAN", "program": "our DFT code", "energy_above_hull_meV_per_atom": 0, "magnetic_order": "none"}, "run_times": {"this_property": ["Our DFT code, r²SCAN single point with Bader charges (4 atoms, 15×15×15 k-mesh): 14 s on 4 vCPUs (AMD EPYC)."]}}